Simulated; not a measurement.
{"material": "amorphous Ta₈₀Y₁₄Al₆ oxide", "nominal_atomic_percent": {"Al": 1.82, "O": 69.7, "Ta": 24.24, "Y": 4.24}, "how_its_cells_were_made": "The learned potential PET-MAD-S 1.6 cooled 6 melts of about 99 atoms (starting temperature 4200 to 4500 K) at 93 to 99 K/ps, with its pressure corrected to DFT's, to 45% of their starting temperature, and then to 300 K in a few ps. VASP, in r²SCAN+rVV10 without spin, then relaxed each glass's atoms and volume at 0 K. Springs kept the hot anions from pairing. So fast a quench leaves more disorder than a real glass has, and the composition may really crystallise or unmix.", "cell": "Number 6 of 6. One cell's values scatter about the glass's.", "atoms_in_the_cell": {"Al": 2, "O": 69, "Ta": 24, "Y": 4}, "structure": {"method": "A learned potential's quench, last relaxed in r²SCAN+rVV10 by our DFT code.", "cubic_cell_side_angstrom": 11.025, "positions_angstrom": {"Al": [[4.09, 3.37, 3.63], [4.37, 6.22, 1.99]], "O": [[8.65, 3.86, 3.44], [5.82, 0.63, 10.07], [2.22, 10.24, 9.81], [8.05, 5.38, 0.28], [4.99, 2.25, 2.57], [3.64, 6.51, 0.45], [3.51, 1.08, 0.52], [3.64, 1.02, 8.65], [8.96, 0.43, 1.15], [9.24, 10.05, 3.56], [3.92, 8.36, 9.21], [4.53, 9.61, 0.38], [8.61, 1.05, 9.46], [1.59, 8.47, 5.05], [9.86, 2.85, 7.74], [6.12, 0.2, 1.63], [9.78, 7.04, 1.05], [4.35, 0.36, 5.94], [4.51, 3.48, 7.7], [4.75, 3.35, 10.79], [4.82, 7.76, 2.68], [9.15, 5.16, 8.87], [6.91, 8.33, 6.21], [1.2, 7.7, 8.7], [5.4, 10.19, 8.05], [10.86, 1.81, 2.84], [5.59, 6.12, 6.58], [7.89, 9.63, 8.84], [2.08, 4.06, 0.36], [7.19, 9.01, 1.92], [0.21, 5.73, 9.96], [7.58, 1.35, 3.59], [2.45, 2.74, 2.8], [3.56, 4.94, 2.91], [0.7, 4.34, 4.06], [5.53, 5.67, 9.32], [10.81, 4.6, 1.62], [10.04, 8.42, 8.4], [7.57, 6.5, 4.13], [1.15, 10.76, 4.38], [6.16, 10.1, 4.02], [1.89, 2.87, 7.67], [8.7, 6.99, 7.09], [1.94, 0.91, 6.28], [0.5, 9.45, 2.27], [1.64, 6.38, 2.48], [7.86, 4.55, 6.43], [3.62, 2.86, 5.23], [3.55, 10.34, 3.05], [0.39, 1.59, 9.2], [10.63, 10.28, 10.2], [0.17, 5.9, 6.74], [5.93, 5.59, 1.45], [7.51, 10.68, 6.63], [4.21, 8.89, 5.62], [0.83, 1.33, 0.55], [3.05, 5.59, 6.24], [2.87, 5.6, 8.97], [7.24, 3.55, 9.61], [10.66, 7.48, 3.69], [9.89, 9.22, 5.86], [6.91, 2.97, 1.13], [2.16, 9.68, 7.33], [9.81, 3.05, 10.75], [5.81, 3.97, 4.12], [7.06, 1.99, 7.51], [10.5, 2.11, 5.54], [10.88, 10.87, 7.52], [1.42, 7.92, 0.21]], "Ta": [[6.19, 4.66, 10.7], [10.17, 1.05, 10.75], [7.89, 10.75, 2.51], [0.38, 7.63, 1.74], [5.02, 9.57, 2.23], [4.2, 5.3, 7.63], [7.29, 6.31, 5.91], [8.18, 3.49, 7.97], [3.49, 2.0, 6.85], [6.97, 3.03, 3.04], [2.73, 7.17, 10.01], [2.61, 10.07, 5.63], [5.25, 1.72, 0.72], [7.11, 0.37, 8.59], [0.34, 1.68, 7.27], [4.15, 10.31, 9.57], [1.71, 4.37, 2.1], [0.69, 9.62, 8.78], [5.73, 9.97, 5.85], [8.54, 9.0, 7.17], [10.89, 9.3, 4.24], [10.35, 3.07, 3.97], [10.49, 6.5, 8.28], [9.86, 4.87, 10.99]], "Y": [[1.8, 0.62, 2.35], [1.44, 6.26, 4.99], [7.72, 6.9, 2.01], [2.29, 2.32, 10.06]]}}, "density": {"method": "The volume that VASP's r²SCAN+rVV10 gave after the learned potential's quench.", "known_error": "It was 4% from the measured density (root mean square) in 45 oxide glasses and dense films.", "g_per_cm3": 7.26}, "thermal_conductivity": {"method": "Calculated by the harmonic theory of Allen and Feldman, in r²SCAN+rVV10 without spin, by our plane-wave PAW DFT code. That relaxed the cell's atoms again at its volume, to 0.003 eV/Å, and found its force constants by perturbation theory, at 500 eV and Γ. They were interpolated to 4×4×4 wavevectors, with the long-ranged forces of the Born charges. A mode's diffusivity sums its couplings to the others by the heat flux, and we gave that sum's delta function a Gaussian's standard deviation of 1.1 meV, which is four spacings of the lower half of the modes. The modes have Bose–Einstein statistics, and the structure is frozen at every temperature. Anharmonicity, the long free paths of sound waves, any electrons' heat and a film's interfaces are left out.", "known_error": "It usually reads low, and it failed its check on films. For about 55 bulk oxide glasses at room temperature, it gave a median 0.8 of the measured value, and 0.65 to 1.1 for eight in ten. About a quarter of those were measured as diffusivities, which we multiplied by our own heat capacities. For 19 oxide and nitride films the median was 0.8 too, but that range was 0.5 to 1.6, and it predicted the changes between one laboratory's films no better than assuming none. In–Zn and In–Ga–Zn oxides read 0.45 to 0.75, and no oxide of Hf or Zr could be checked. Other temperatures are nearly unchecked, and the cold values can be much lower still, as Si₃N₄'s was at 100 K.", "at_300_k_w_per_m_k": 0.708, "along_x_y_and_z_at_300_k_w_per_m_k": [0.748, 0.652, 0.722], "by_temperature_w_per_m_k": {"100 K": 0.371, "150 K": 0.499, "200 K": 0.591, "250 K": 0.658, "300 K": 0.708, "400 K": 0.773, "500 K": 0.811, "600 K": 0.835}}, "dielectric_response": {"method": "Perturbation theory in r²SCAN+rVV10 by our DFT code, on a shifted 2×2×2 mesh, with the ions' part from the harmonic modes at Γ. One soft mode can dominate that part in a cell.", "known_error": "These weren't themselves checked against measurements. In 356 oxide cells both constants were a median 2% above those of a method in VASP, whose static constant erred by about 25% against measured oxides. That one was 1.6 to 1.8 times too high for five of nine films with much La or Zr, and only 0.4 to 0.6 of the four highest measured constants, those of Nb₂O₅, SrTa₂O₆, LaLuO₃ and a bismuth borate.", "electronic_dielectric_constant": 4.16, "static_dielectric_constant": 17.0, "mean_born_charges_e": {"Al": 3.37, "O": -2.41, "Ta": 5.93, "Y": 4.24}}, "run_times": ["r²SCAN+rVV10 relaxation, perturbation theory with a field and Allen–Feldman sums in our DFT code (99 atoms): 548 s on 16 vCPUs (AMD EPYC)."]}